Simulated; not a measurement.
{"fragment": "Ti(N(CH3)2)2Cp", "formula": "TiC9H17N2", "abbreviations": {"Cp": "cyclopentadienyl, C5H5"}, "face": "C54-TiSi₂(131)", "about": "Part of a network of reactions for the thermal atomic layer deposition of TiSi2 on itself. The slab was cut from the crystal at rev-vdW-DF2's lattice (a = 4.805, b = 8.267, c = 8.541 Å), and is 7.5 Å thick, with its lowest 50% of atoms held and Si and Ti outermost. In rev-vdW-DF2 its surface energy is 10% above that of the lowest face that was tried, (111), at chemical potentials midway between those of the film's equilibria with its two neighbouring solids. In rev-vdW-DF2's tests of this slab with Cl, CO and an adatom, a finer k-mesh than the energies' moved an energy of adsorption by up to 0.01 eV (0.8%), a wider cell (where the site was the same) by 0.008 eV (0.5%), and more held layers by 0.01 eV (0.7%), where the percentages are of those energies' mean size. By rev-vdW-DF2's static energies this ending would take up more Si even at the film's Si-poor limit, so a lone fragment here binds to a face that would probably be partly covered. The film is taken to be this form of the crystal, though it may grow in another, or be amorphous.", "method": "Plane-wave PAW DFT. rev-vdW-DF2 made the structures and vibrations, from starts that learned potentials proposed, and r²SCAN+rVV10, optB88-vdW and RPBE are single points on those structures. optB88-vdW is close kin to rev-vdW-DF2, so their agreement shows little, and RPBE has no dispersion, so it binds large fragments too weakly. A star marks what is adsorbed. Each fragment is alone in its cell on a clean face, where a film that grows is crowded and rough. Energies are electronic, with no zero-point energy unless they say so. The slab is Ti40Si80, with its lowest 60 atoms held, in a cell of 1.84 nm² by 25 Å, with a dipole correction. Its k-mesh is 2×2 shifted for structures and 3×3 for energies, which are extrapolated from a Gaussian smearing of 0.2 eV. Each energy had a search for lower electronic states. rev-vdW-DF2's also tested for a magnet, and the other methods have spin only where it found one. Free molecules and solids were relaxed in rev-vdW-DF2 too, in cells and meshes of their own, and each method has one cutoff for them and the slab. Atoms count as bonded within 1.22 times the sum of their covalent radii plus 0.1 Å, and hollows of different stacking aren't told apart. Wavenumbers are with the slab held still, so by the reduced mass the stretch of a bond to one of its atoms is too low, by up to about half where that atom is much the lighter.", "search": "The learned potential PET-MAD relaxed 112 starts, which were made by docking it at random sites. It then tried 96 changes to the lowest. Another learned potential relaxed 144 more starts. DFT relaxed 4 of the proposed structures.", "known_errors": ["Against 9 binding energies of H, O and small molecules on Ru, Rh and Ir, derived from measurements, the mean absolute error was 0.33 eV (29% of the mean size) in rev-vdW-DF2, 0.49 (43%) in r²SCAN+rVV10, 0.33 (29%) in optB88-vdW and 0.29 (25%) in RPBE. In rev-vdW-DF2, all of them were too strong. RPBE's error is mostly that of NH₃ and two alkanes, which it binds too weakly or not at all. In rev-vdW-DF2, 7 differences between them of over 0.2 eV (0.61 on average) were 25% off, and 100% had the right sign. So rev-vdW-DF2 missed our pass mark (0.2 eV and 25%, with differences under 50% off and 85% right in sign). Trends between faces are barely tested. No measured case had a halogen, a precursor or a large ligand, or was on Mo or a compound.", "In all 26 whole reactions that were checked against tabulated enthalpies (of metal halides, carbonyls and RuO₄), all four methods put the way from the gaseous precursor to the film too far uphill, by a mean 1.6 to 1.9 eV a molecule (47% to 57% of the mean size). Their spread doesn't show this error, and how it's shared among the steps is unknown.", "A random 75 early fragments were searched again, about three times as hard and from another seed. In rev-vdW-DF2 that found a state over 0.1 eV lower (3% of a mean formation energy) in 6 of them, by at most 0.8 eV. The larger ones among them had had about 50 to 65 starts on PET-MAD, where later ones have 112."], "first_starts_that_became_something_else_on_PET-MAD": {"Ti(N(CH3)2)(Cp)* + N(CH3)2*": 9, "TiH(cyclo[CCHCHCHCH])(N(CH3)2)2*": 1}, "formation_energy_eV": {"reaction": "Ti(solid) + 9 CH4(g) + 2 NH3(g) → Ti(N(CH3)2)2(Cp)* + 12.5 H2(g)", "rev-vdW-DF2": 4.44, "r²SCAN+rVV10": 5.32, "optB88-vdW": 4.17, "RPBE": 8.44, "range": "4.27 eV, 76% of their mean size (1.15 eV without RPBE)", "signs": "agree"}, "in_rev-vdW-DF2": {"bonded": "Ti to 3 Si and 2 Ti; N to 1 Ti (×2); C to 1 Ti; H to 1 Ti", "bonds_to_the_slab_Å": {"Ti1–Si(s)": [2.68, 2.88, 2.91], "Ti1–Ti(s)": [3.19, 3.19], "N6–Ti(s)": [2.08], "C7–Ti(s)": [2.48], "H10–Ti(s)": [2.14], "N15–Ti(s)": [2.09]}, "own_bonds_Å": {"Ti1–N6": 2.22, "C2–N6": 1.47, "N6–C7": 1.46, "Ti1–N15": 2.3, "C11–N15": 1.49, "N15–C16": 1.48, "Ti1–C20": 2.38, "Ti1–C22": 2.39, "C20–C22": 1.41, "Ti1–C24": 2.41, "C22–C24": 1.42, "Ti1–C26": 2.44, "C24–C26": 1.42, "Ti1–C28": 2.41, "C20–C28": 1.42, "C26–C28": 1.41}, "bader_charge_e": -0.06, "bader_charges_e": {"Ti1": 1.55, "C2": 0.3, "N6": -1.16, "C7": 0.25, "C11": 0.28, "N15": -1.15, "C16": 0.3, "C20": -0.13, "C22": -0.13, "C24": -0.14, "C26": -0.13, "C28": -0.14}, "work_function_eV": {"clean": 4.37, "with_it": 3.74}, "d_band_centre_of_the_bonded_atoms_when_clean_eV": 0.96, "largest_move_of_a_slab_atom_Å": 0.19, "wavenumbers_cm-1": "55 76 79 96 123 141 147 184 187 199 207 215 221 231 235 247 266 288 295 303 316 326 344 423 445 499 513 585 589 794 801 805 830 833 869 874 886 898 994 1004 1025 1034 1051 1055 1059 1066 1069 1103 1113 1115 1137 1173 1178 1250 1355 1371 1375 1380 1387 1404 1406 1415 1423 1427 1428 1432 1440 1447 1454 1510 2634 2867 2873 2885 2920 2923 2925 2936 2976 2983 3012 3065 3122 3130 3140 3148 3159", "poses_and_their_eV_above_it_on_the_structures_mesh": [["Ti to 3 Si and 2 Ti; N to 1 Ti (×2); C to 1 Ti; H to 1 Ti", 0.0], ["Ti to 3 Si and 2 Ti; N to 1 Ti (×2); C to 1 Ti", 0.02], ["Ti to 2 Si and 3 Ti; N to 1 Ti (×2); C to 1 Ti", 0.34], ["Ti to 3 Si and 2 Ti; N to 1 Si; N to 1 Ti; C to 1 Ti (×2); H to 1 Ti", 0.47]], "structure_Å": "Ti1 0.00 0.00 1.93; C2 2.81 0.95 2.68; H3 3.63 1.69 2.67; H4 2.63 0.64 3.72; H5 3.16 0.09 2.10; N6 1.61 1.52 2.06; C7 1.42 2.91 2.49; H8 0.80 3.03 3.40; H9 2.38 3.41 2.65; H10 0.85 3.50 1.72; C11 -0.18 -3.21 2.74; H12 0.24 -4.22 2.56; H13 -1.18 -3.18 2.30; H14 -0.27 -3.09 3.83; N15 0.72 -2.17 2.16; C16 1.97 -2.30 2.93; H17 2.33 -3.34 2.92; H18 2.77 -1.69 2.51; H19 1.82 -2.01 3.99; C20 -0.61 -0.51 4.18; H21 -0.07 -1.26 4.74; C22 -0.29 0.87 4.14; H23 0.56 1.33 4.65; C24 -1.25 1.52 3.33; H25 -1.30 2.58 3.09; C26 -2.18 0.55 2.90; H27 -3.06 0.73 2.29; C28 -1.78 -0.71 3.40; H29 -2.30 -1.64 3.23; Si(s) 1.47 -0.24 -0.56; Si(s) -1.36 -1.04 -0.39; Si(s) -1.26 1.43 0.04; Ti(s) 0.67 -2.53 0.10; Ti(s) 1.40 2.21 0.11"}, "run_times": ["a search for a fragment's poses with the learned potential PET-MAD (149 atoms): 1,639 s on 16 vCPUs (AMD EPYC).", "relaxations with a learned potential, and not DFT (149 atoms): 38 s on one shared H100.", "rev-vdW-DF2 relaxation of a slab, 5 runs (120 to 149 atoms): 102 to 1,509 s each on 16 vCPUs (AMD EPYC, Intel Xeon).", "rev-vdW-DF2 single point on a slab, with a search for lower electronic states, 3 runs (120 to 149 atoms): 82 to 1,023 s each on 16 vCPUs (AMD EPYC, Intel Xeon).", "r²SCAN+rVV10 single point on a slab, with a search for lower electronic states, 2 runs (120 to 149 atoms): 345 to 370 s each on 16 vCPUs (AMD EPYC, Intel Xeon).", "optB88-vdW single point on a slab, with a search for lower electronic states, 2 runs (120 to 149 atoms): 91 to 191 s each on 16 vCPUs (AMD EPYC, Intel Xeon).", "RPBE single point on a slab, with a search for lower electronic states, 2 runs (120 to 149 atoms): 67 to 123 s each on 16 vCPUs (AMD EPYC, Intel Xeon).", "rev-vdW-DF2 force constants of an adsorbate by finite differences in the DFT code, 5 runs (149 atoms): 949 to 1,791 s each on 16 vCPUs (AMD EPYC, Intel Xeon)."]}